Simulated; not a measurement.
{"formula": "AgScPaS4", "space_group": "Imma", "property": "Bader charges", "method": {"name": "r²SCAN, with Bader's analysis of the density", "program": "our DFT code", "known_error": "In our tests on over 100 crystals, our DFT code's and VASP's mean charges of an element differed by 0.01 e in the median, and by about 0.3 e at most, in perchlorates, where our DFT code's match a calculation with all the electrons."}, "notes": ["A Bader charge is not an oxidation state: in a salt it's usually smaller, and in an alloy it also counts how the atoms share the space.", "Our own script averages the atoms' charges, and gives any maximum of the density on a bond between two like atoms of a non-metal or metalloid to those atoms.", "The values leave out spin–orbit coupling.", "The remaining notes are on the crystal's structure and ground state.", "Few compounds of Pa have been made, so a missing competing phase is likelier than usual.", "A partly filled 5f shell has several states in r²SCAN, and a calculation can end in one that is up to 0.1 eV per atom above the lowest, with another gap and another ranking of the magnetic orders.", "r²SCAN puts the filled 5f levels of protactinium too high and the empty ones too low, so the real gap may be much wider than r²SCAN's.", "The ground state's band edges weren't searched for again with spin–orbit coupling, so its gap with that may be too wide. The ground state's two gaps alone don't show whether spin–orbit coupling has inverted the bands.", "With spin–orbit coupling a gap in r²SCAN is usually too narrow, unless the bands are inverted, so it needn't be nearer the real one than the gap without.", "r²SCAN can choose the wrong magnetic order, or give one to a crystal that really has none."], "caution": "The crystal's structure or ground state is in some doubt; see the notes after the results.", "values": {"mean_charges_e": {"Ag": 0.5, "Sc": 1.87, "Pa": 2.25, "S": -1.16}, "mean_basin_volumes_Å3": {"Ag": 23.2, "Sc": 10.2, "Pa": 20.2, "S": 28.7}}, "structure": {"cell": {"a": 7.572, "b": 8.148, "c": 10.929}, "sites": [["Ag", "4e", 0, 0.25, 0.6477], ["Sc", "4c", 0.25, 0.25, 0.25], ["Pa", "4a", 0, 0, 0], ["S", "8h", 0, 0.0309, 0.2481], ["S", "8i", 0.2419, 0.25, 0.0115]], "relaxed_in": "r²SCAN", "starting_structure": "a calculated one from the Alexandria database"}, "ground_state": {"method": "r²SCAN", "program": "our DFT code", "energy_above_hull_meV_per_atom": 37, "magnetic_order": "antiferromagnetic", "kind_of_order_is_decided_in_this_method": false}, "notes_on_the_results": {"notes": ["The remaining notes are on the crystal's structure and ground state.", "The ground state's moments on protactinium are the spins alone, without the orbital moments that spin–orbit coupling brings. The real moments on protactinium, and their order, may be quite different, or they may vanish.", "The magnetic order is undecided, since the lowest states are too close to rank with confidence."]}, "run_times": {"this_property": ["Our DFT code, r²SCAN single point with Bader charges (28 atoms, 144 k-points, spin-polarised): 3.8 min on 16 vCPUs (Intel Xeon)."]}}